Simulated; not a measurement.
{"formula": "NiCuAl", "space_group": "Pnma", "property": "orbital make-up of the electronic states", "method": {"name": "r²SCAN, with Löwdin's projections of the states", "program": "our DFT code", "known_error": "In our tests on 61 crystals, our DFT code and VASP agreed within 0.05 eV on a centre and 1 point on a share nine times in ten, but another choice of orbitals often changes a share by 10 to 60% of itself, and typically moves a centre by 0.1 eV, or by 0.3 for an early metal's d and 0.7 for a metal's p."}, "notes": ["Our DFT code projects the states on free atoms' orbitals, made orthogonal by Löwdin's method, and our own script averages over energy, so counts and shares are approximate.", "A shell's centre is the mean energy of the middle 80% of its filled states, over all its element's atoms, and its marks are the means around their 10% and 90% points. Its count includes its share of the bonds, so a formally empty shell has one too.", "Energies are from the Fermi level, and states are counted down to −12 eV, or −17 for Al 3p. A shell may have gaps between its marks, so its centre is a mean and needn't be a level. Weight in a distant band can pull a mark far out, and the centre too.", "Densities of states are of both spins, and are converged to about 5%, except beside narrow peaks and in dips. Those at the Fermi level are averaged over about 0.1 eV, so beside a steep edge they take in its tail.", "The rest of the states lies in shells that aren't named, such as most elements' outer s, or in no orbital, as between the atoms. Most metals' empty p shells aren't projected on, so their neighbours' counts and shares take in part of that weight."], "values": {"filled_shells": {"Ni 3d": {"electrons_per_atom": 9.0, "centre_eV": -1.93, "lower_mark_eV": -3.8, "upper_mark_eV": -0.8}, "Cu 3d": {"electrons_per_atom": 9.7, "centre_eV": -3.62, "lower_mark_eV": -4.8, "upper_mark_eV": -2.0}, "Al 3p": {"electrons_per_atom": 2.6, "centre_eV": -4.27, "lower_mark_eV": -7.9, "upper_mark_eV": -1.0}}, "states_at_the_fermi_level_per_eV_per_atom": 0.31, "mean_states_per_eV_per_atom_in_ranges_from_the_fermi_level": {"−1.5 to 0 eV": 0.98, "−0.3 to 0 eV": 0.35, "0 to 0.3 eV": 0.3, "0 to 1.5 eV": 0.31}, "shares_at_the_fermi_level_percent": {"Ni 3d": 45, "Al 3p": 29, "Cu 3d": 9, "the rest": 17}, "states_at_the_fermi_level_per_eV_per_atom_of_its_element": {"Ni 3d": 0.42, "Cu 3d": 0.083, "Al 3p": 0.27}}, "structure": {"cell": {"a": 4.633, "b": 4.038, "c": 7.535}, "sites": [["Ni", "4c", 0.1501, 0.25, 0.1757], ["Cu", "4c", 0.1526, 0.25, 0.5066], ["Al", "4c", 0.1526, 0.25, 0.8473]], "relaxed_in": "r²SCAN", "starting_structure": "a calculated one from the Alexandria database"}, "ground_state": {"method": "r²SCAN", "program": "our DFT code", "energy_above_hull_meV_per_atom": 82, "magnetic_order": "none"}, "notes_on_the_results": {"notes": ["Within 1.5 eV of the Fermi level the density of states, per eV and atom and averaged over about 0.1 eV, is highest (2.42) at −1.35 eV. It stays above half of that from −2.33 to −1.12 eV, which reaches beyond those 1.5 eV. Within 1.5 eV of the Fermi level it is lowest (0.23) at the upper end of that range.", "The remaining notes are on the crystal's structure and ground state.", "Another structure of this formula, one from Alexandria in space group Cmcm, lies 44 meV per atom below the crystal."]}, "run_times": {"this_property": ["Our DFT code, r²SCAN single point with density of states (12 atoms, 360 k-points, 2,016-point k-mesh for the density of states): 49 s on 16 vCPUs (Intel Xeon)."]}}